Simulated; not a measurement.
{"material": "amorphous Ti₆₄Si₃₆ oxide", "nominal_atomic_percent": {"O": 66.67, "Si": 12.0, "Ti": 21.33}, "how_its_cells_were_made": "The learned potential PET-MAD-S 1.6 cooled 6 melts of about 100 atoms (starting temperature 3400 to 3900 K) at 76 to 87 K/ps, with its pressure corrected to DFT's, to 45% of their starting temperature, and then to 300 K in a few ps. VASP, in r²SCAN+rVV10 without spin, then relaxed each glass's atoms and volume at 0 K. Springs kept the hot anions from pairing. So fast a quench leaves more disorder than a real glass has, and the composition may really crystallise or unmix.", "cell": "Number 2 of 6. One cell's values scatter about the glass's.", "atoms_in_the_cell": {"O": 66, "Si": 12, "Ti": 21}, "structure": {"method": "A learned potential's quench, last relaxed in r²SCAN+rVV10 by our DFT code.", "cubic_cell_side_angstrom": 10.732, "positions_angstrom": {"O": [[5.29, 2.41, 0.98], [7.19, 3.62, 4.45], [5.84, 0.58, 9.35], [8.46, 1.24, 6.93], [6.2, 2.09, 6.08], [2.89, 1.55, 10.23], [0.68, 8.73, 1.39], [0.92, 5.06, 5.71], [5.03, 10.51, 7.21], [0.93, 6.54, 7.82], [9.54, 8.11, 3.42], [2.8, 5.74, 1.62], [1.71, 4.06, 8.09], [3.34, 8.3, 1.22], [1.32, 0.81, 7.54], [7.92, 10.18, 2.94], [2.84, 2.49, 2.01], [9.51, 4.82, 9.29], [5.22, 6.2, 0.69], [7.25, 4.85, 1.83], [5.51, 6.62, 5.71], [4.99, 2.15, 3.66], [8.07, 3.15, 10.38], [6.92, 7.94, 1.77], [7.29, 9.31, 7.6], [4.06, 4.25, 9.8], [7.04, 8.11, 4.37], [3.55, 2.16, 7.6], [9.11, 9.76, 0.67], [6.69, 8.93, 10.15], [4.55, 8.89, 4.74], [10.42, 1.74, 0.9], [3.75, 9.6, 9.54], [4.89, 7.68, 8.41], [3.17, 6.65, 9.8], [9.98, 10.2, 8.46], [6.96, 5.84, 9.77], [8.13, 4.13, 7.12], [8.97, 9.66, 5.35], [7.59, 0.84, 0.75], [6.31, 2.87, 8.78], [9.24, 5.52, 3.65], [8.66, 2.23, 2.82], [3.24, 5.81, 6.82], [9.98, 4.2, 1.46], [4.66, 4.36, 2.59], [9.87, 3.11, 5.16], [1.37, 8.23, 9.82], [3.01, 0.47, 5.55], [9.07, 6.69, 1.22], [10.37, 2.16, 9.02], [2.56, 8.68, 6.93], [1.01, 3.84, 3.39], [0.8, 5.88, 0.01], [1.78, 9.11, 3.91], [5.56, 5.15, 7.86], [2.27, 10.69, 1.77], [1.35, 3.46, 0.1], [5.28, 10.28, 1.37], [4.72, 4.13, 5.47], [4.85, 6.84, 3.2], [0.65, 6.41, 2.43], [9.54, 7.8, 9.49], [10.66, 0.05, 2.92], [1.7, 2.63, 5.63], [0.85, 0.09, 10.16]], "Si": [[1.71, 5.34, 7.08], [4.4, 2.8, 2.27], [0.28, 0.71, 8.77], [5.51, 7.62, 4.45], [1.12, 9.77, 2.6], [9.79, 6.71, 2.68], [2.38, 1.54, 6.58], [8.33, 9.01, 4.0], [4.37, 5.84, 2.04], [0.66, 3.65, 4.96], [5.7, 3.02, 4.83], [4.78, 5.41, 6.46]], "Ti": [[1.05, 4.63, 1.77], [7.03, 9.61, 1.08], [2.95, 9.41, 5.33], [3.71, 9.94, 0.66], [9.17, 0.74, 2.01], [5.75, 9.36, 8.65], [4.87, 6.0, 9.5], [8.25, 2.8, 5.97], [1.66, 1.59, 0.81], [1.85, 7.27, 0.76], [10.55, 6.35, 9.29], [8.44, 4.07, 2.89], [7.49, 4.31, 8.83], [10.39, 9.22, 10.33], [9.92, 3.25, 10.47], [2.72, 3.25, 9.39], [8.68, 10.19, 7.04], [2.93, 8.17, 8.67], [6.52, 1.9, 10.51], [5.32, 1.42, 7.69], [7.3, 6.42, 0.84]]}}, "density": {"method": "The volume that VASP's r²SCAN+rVV10 gave after the learned potential's quench.", "known_error": "It was 4% from the measured density (root mean square) in 45 oxide glasses and dense films.", "g_per_cm3": 3.22}, "thermal_conductivity": {"method": "Calculated by the harmonic theory of Allen and Feldman, in r²SCAN+rVV10 without spin, by our plane-wave PAW DFT code. That relaxed the cell's atoms again at its volume, to 0.003 eV/Å, and found its force constants by perturbation theory, at 500 eV and Γ. They were interpolated to 4×4×4 wavevectors, with the long-ranged forces of the Born charges. A mode's diffusivity sums its couplings to the others by the heat flux, and we gave that sum's delta function a Gaussian's standard deviation of 1.3 meV, which is four spacings of the lower half of the modes. The modes have Bose–Einstein statistics, and the structure is frozen at every temperature. Anharmonicity, the long free paths of sound waves, any electrons' heat and a film's interfaces are left out.", "known_error": "It usually reads low, and it failed its check on films. For about 55 bulk oxide glasses at room temperature, it gave a median 0.8 of the measured value, and 0.65 to 1.1 for eight in ten. About a quarter of those were measured as diffusivities, which we multiplied by our own heat capacities. For 19 oxide and nitride films the median was 0.8 too, but that range was 0.5 to 1.6, and it predicted the changes between one laboratory's films no better than assuming none. In–Zn and In–Ga–Zn oxides read 0.45 to 0.75, and no oxide of Hf or Zr could be checked. Other temperatures are nearly unchecked, and the cold values can be much lower still, as Si₃N₄'s was at 100 K.", "at_300_k_w_per_m_k": 1.01, "along_x_y_and_z_at_300_k_w_per_m_k": [1.01, 1.03, 0.989], "by_temperature_w_per_m_k": {"100 K": 0.471, "150 K": 0.675, "200 K": 0.822, "250 K": 0.93, "300 K": 1.01, "400 K": 1.12, "500 K": 1.18, "600 K": 1.22}}, "dielectric_response": {"method": "Perturbation theory in r²SCAN+rVV10 by our DFT code, on a shifted 2×2×2 mesh, with the ions' part from the harmonic modes at Γ. One soft mode can dominate that part in a cell.", "known_error": "These weren't themselves checked against measurements. In 356 oxide cells both constants were a median 2% above those of a method in VASP, whose static constant erred by about 25% against measured oxides. That one was 1.6 to 1.8 times too high for five of nine films with much La or Zr, and only 0.4 to 0.6 of the four highest measured constants, those of Nb₂O₅, SrTa₂O₆, LaLuO₃ and a bismuth borate.", "electronic_dielectric_constant": 3.93, "static_dielectric_constant": 15.9, "mean_born_charges_e": {"O": -2.21, "Si": 3.87, "Ti": 4.74}}, "run_times": ["r²SCAN+rVV10 relaxation, perturbation theory with a field and Allen–Feldman sums in our DFT code (99 atoms): 453 s on 16 vCPUs (AMD EPYC)."]}